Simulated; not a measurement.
{"fragment": "SiH3SiHSiH3", "formula": "Si3H7", "face": "NiSi(010)", "about": "Part of a network of reactions for the thermal atomic layer deposition of NiSi on itself. The slab was cut from the crystal at rev-vdW-DF2's lattice (a = 5.156, b = 3.364, c = 5.600 Å), and is 6.7 Å thick, with its lowest 40% of atoms held and Ni and Si outermost. In rev-vdW-DF2 its surface energy is 16% above that of the lowest face that was tried, (111), at chemical potentials midway between those of the film's equilibria with its two neighbouring solids. In rev-vdW-DF2's tests of this slab with Cl, CO and an adatom, a finer k-mesh than the energies' moved an energy of adsorption by up to 0.01 eV (0.9%), a wider cell (where the site was the same) by 0.05 eV (3.9%), and more held layers by 0.03 eV (2.3%), where the percentages are of those energies' mean size. Large adsorbates in the wide cell also shift the top atoms sideways, by up to 0.5 Å, which those tests don't cover. ", "method": "Plane-wave PAW DFT. rev-vdW-DF2 made the structures and vibrations, from starts that learned potentials proposed, and r²SCAN+rVV10, optB88-vdW and RPBE are single points on those structures. optB88-vdW is close kin to rev-vdW-DF2, so their agreement shows little, and RPBE has no dispersion, so it binds large fragments too weakly. A star marks what is adsorbed. Each fragment is alone in its cell on a clean face, where a film that grows is crowded and rough. Energies are electronic, with no zero-point energy unless they say so. The slab is Ni40Si40, with its lowest 32 atoms held, in a cell of 1.16 nm² by 25 Å, with a dipole correction. Its k-mesh is 2×2 shifted for structures and 3×3 shifted for energies, which are extrapolated from a Gaussian smearing of 0.2 eV. Each energy had a search for lower electronic states. rev-vdW-DF2's also tested for a magnet, and the other methods have spin only where it found one. Free molecules and solids were relaxed in rev-vdW-DF2 too, in cells and meshes of their own, and each method has one cutoff for them and the slab. Atoms count as bonded within 1.22 times the sum of their covalent radii plus 0.1 Å, and hollows of different stacking aren't told apart. Wavenumbers are with the slab held still, so by the reduced mass the stretch of a bond to one of its atoms is too low, by up to about half where that atom is much the lighter.", "search": "The learned potential PET-MAD relaxed 112 starts, which were made by docking it at random sites. It then tried 64 changes to the lowest. Another learned potential relaxed 144 more starts. DFT relaxed 8 of the proposed structures. Its state came from none of those searches' starts, but from a second search or a saddle's descent.", "known_errors": ["Against 9 binding energies of H, O and small molecules on Ru, Rh and Ir, derived from measurements, the mean absolute error was 0.33 eV (29% of the mean size) in rev-vdW-DF2, 0.49 (43%) in r²SCAN+rVV10, 0.33 (29%) in optB88-vdW and 0.29 (25%) in RPBE. In rev-vdW-DF2, all of them were too strong. RPBE's error is mostly that of NH₃ and two alkanes, which it binds too weakly or not at all. In rev-vdW-DF2, 7 differences between them of over 0.2 eV (0.61 on average) were 25% off, and 100% had the right sign. So rev-vdW-DF2 missed our pass mark (0.2 eV and 25%, with differences under 50% off and 85% right in sign). Trends between faces are barely tested. No measured case had a halogen, a precursor or a large ligand, or was on Mo or a compound.", "A random 75 early fragments were searched again, about three times as hard and from another seed. In rev-vdW-DF2 that found a state over 0.1 eV lower (3% of a mean formation energy) in 6 of them, by at most 0.8 eV. The larger ones among them had had about 50 to 65 starts on PET-MAD, where later ones have 112."], "first_starts_that_became_something_else_on_PET-MAD": {"SiH3SiH* + SiH3*": 10, "SiH3SiHSiH2* + H*": 4, "SiH3SiSiH3* + H*": 1, "SiH3SiSiH2* + 2 H*": 1}, "in_rev-vdW-DF2": {"bonded": "Si to 1 Ni and 1 Si; H to 1 Si; Si to 2 Ni and 1 Si; Si to 2 Ni; H to 1 Ni", "bonds_to_the_slab_Å": {"Si1–Ni(s)": [2.25], "Si1–Si(s)": [2.47], "H4–Si(s)": [1.7], "Si5–Ni(s)": [2.22, 2.25], "Si5–Si(s)": [2.35], "Si7–Ni(s)": [2.27, 2.39], "H10–Ni(s)": [1.67]}, "own_bonds_Å": {"Si1–H2": 1.5, "Si1–H3": 1.5, "Si1–H4": 1.71, "Si1–Si5": 2.89, "Si5–H6": 1.51, "Si5–Si7": 2.9, "Si7–H8": 1.5, "Si7–H9": 1.5, "Si7–H10": 1.66}, "bader_charge_e": 0.15, "bader_charges_e": {"Si1": 1.78, "Si5": 0.92, "Si7": 1.85}, "work_function_eV": {"clean": 5.01, "with_it": 4.79}, "d_band_centre_of_the_bonded_atoms_when_clean_eV": -1.77, "largest_move_of_a_slab_atom_Å": 1.35, "wavenumbers_cm-1": "73 99 172 187 235 285 291 300 336 416 427 457 471 528 536 590 601 728 741 894 903 1108 1226 1390 1402 2044 2090 2092 2110 2131", "poses_and_their_eV_above_it_on_the_structures_mesh": [["Si to 1 Ni and 1 Si; H to 1 Si; Si to 2 Ni and 1 Si; Si to 2 Ni; H to 1 Ni", 0.0], ["Si to 1 Ni and 1 Si; H to 1 Si; Si to 2 Ni and 1 Si; Si to 2 Ni; H to 1 Ni", 0.09], ["Si to 2 Ni; H to 1 Ni (×2); Si to 2 Ni and 1 Si", 0.46], ["Si to 2 Ni; H to 1 Ni (×3); Si to 1 Si; Si to 1 Ni", 0.47], ["Si to 1 Ni; H to 1 Si; H to 1 Ni (×3); Si to 1 Si; Si to 2 Ni and 1 Si", 0.52]], "structure_Å": "Si1 0.00 0.00 2.07; H2 -0.99 0.78 2.89; H3 0.70 -0.98 2.97; H4 -1.12 -1.17 1.50; Si5 2.23 1.75 1.49; H6 2.28 1.59 2.99; Si7 1.47 4.50 2.04; H8 2.77 4.95 2.65; H9 0.58 4.07 3.16; H10 0.72 5.95 1.75; Si(s) -0.53 -1.07 -0.09; Ni(s) 0.79 0.73 0.09; Si(s) 4.31 1.81 0.39; Ni(s) 1.33 3.27 0.14; Ni(s) 0.87 5.77 0.10"}, "doubts": ["Some of these results are doubtful; see the notes after them."], "notes_on_the_results": {"doubts": ["It moves an atom of the slab by 1.35 Å, so it doesn't simply lie on the face as that was cut.", "In DFT 2 of its 8 starts didn't stay whole, and the lowest of those became SiH3SiSiH3* + H*, so this minimum may be a high and short-lived one, whose energy is no guide to how strongly the face binds it."]}, "run_times": ["a search for a fragment's poses with the learned potential PET-MAD (90 atoms): 788 s on 16 vCPUs (Intel Xeon).", "relaxations with a learned potential, and not DFT (90 atoms): 18 s on one shared H100.", "rev-vdW-DF2 relaxation of a slab, 9 runs (80 to 90 atoms): 24 to 368 s each on 16 vCPUs (AMD EPYC, Intel Xeon).", "rev-vdW-DF2 single point on a slab, with a search for lower electronic states, 3 runs (80 to 90 atoms): 38 to 825 s each on 16 vCPUs (Intel Xeon).", "r²SCAN+rVV10 single point on a slab, with a search for lower electronic states, 2 runs (80 to 90 atoms): 287 to 477 s each on 16 vCPUs (Intel Xeon).", "optB88-vdW single point on a slab, with a search for lower electronic states, 2 runs (80 to 90 atoms): 35 to 77 s each on 16 vCPUs (AMD EPYC, Intel Xeon).", "RPBE single point on a slab, with a search for lower electronic states, 2 runs (80 to 90 atoms): 28 to 41 s each on 16 vCPUs (AMD EPYC).", "rev-vdW-DF2 force constants of an adsorbate by finite differences in the DFT code, 2 runs (90 atoms): 514 to 517 s each on 16 vCPUs (AMD EPYC, Intel Xeon)."]}